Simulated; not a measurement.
{"material": "Bi on Ga₂AsP(110)", "family": "semiconductors under one contact", "design": {"semiconductor": "Ga2AsP", "face": "(110)", "contact": "Bi"}, "name": "Bi on Ga₂AsP(110)", "semiconductor": "Ga2AsP", "semiconductor_face": "(110)", "contact": "Bi", "contact_structure": "arsenic type", "contact_space_group": "R-3m", "spin": "none, so any magnetic order is left out", "terminating_element": null, "segregated_element": null, "method": "Periodic cells of alternating semiconductor and contact, each with two interfaces and its own orientation of the contact, which takes the strain. The learned potential PET-MAD chose each cell's endings and arrangement. Our DFT code then relaxed all but the semiconductor's middle in r²SCAN (PAW, 480 eV). A barrier joins r²SCAN's Fermi level to the bulk's HSE06 band edges through the electrostatic potential in that middle, with spin–orbit coupling in the valence edge. It and the interface energy are means of the cell's two interfaces. The interface energy is against the bulk semiconductor and the strained contact, whose strain energy is the learned potential's, at the chemical potentials given, which are in the middle of any range that is left free, and against the pure element for any added atoms. That with no reservoir has each cell at the potentials that favour it least, of those that the two crystals allow with the difference between the two mixed elements held as given. A relaxation has settled once its forces are under 0.12 eV/Å and the next step promises under 0.03 eV, or once they are under 0.35 eV/Å and two steps have gained under 0.03 eV.", "check_against_measurements": {"summary": "The calculated electron barriers were compared with 84 published values, for cleanly laid metals and a few silicides on 16 semiconductors, and their difference between two semiconductors under one contact was 0.42 eV off (root mean square), or 0.38 eV without two partly finished cases. Diamond, SiC, GaN and ZnO were then set aside, as their barriers had been 0.6 to 1.2 eV off in separate checks of changing the contact, and on the other eleven it was 0.30 eV off, against 0.58 eV for predicting none, with barriers that were 0.16 eV too low on average, and nearly 0.4 eV on ZnS, ZnTe and CdTe. The difference between two contacts on one III–V crystal was worse than predicting none, and so was that between two nitrides or other such compounds on Si or Ge. On Ge, counting a later comparison, six of the seven contacts that were calculated under 0.35 eV measure 0.49 to 0.60. The ordered alloys, InAs, GaSb, AlSb, AlP, BP, BAs, BeTe, CdSe, the polar faces of CdS, compound contacts on any of these but Si and Ge, hole barriers, interface energies and the effect of changing the face are unchecked.", "properties": {"electron barrier": {"bar": "missed, with an error in a change of 0.42 eV, against a bar of 0.40 and 1.50 for predicting no change, once two partly finished cases are counted", "least_change_taken_as_resolved": "0.45 eV"}}, "failed": {"a barrier's change between two contacts on one III–V crystal": "an error in a change of 0.22 eV, against a bar of 0.40 and 0.17 for predicting no change", "a barrier's change between two nitrides or other such compounds on Si or Ge": "an error in a change of 0.36 eV, against a bar of 0.40 and 0.26 for predicting no change"}}, "notes": ["arsenic's chemical potential is against its layers as r²SCAN relaxed them, which lie much further apart than in grey arsenic", "every interface is clean and at 0 K; the search lets the outer 3 to 4 Å of each crystal mix, which for a reactive metal can take up most or all of the contact, as that may be only 11 Å thick", "the search is short and can miss the lowest arrangement, and the barriers have no image lowering or band bending", "the k-mesh is shifted to leave out the zone's centre, so states at a band's very edge aren't sampled; a negative barrier means that the Fermi level lies in the band, and its size is rough", "VASP supplied the band edges' small steps from the k-mesh to the true extrema, and the spin–orbit shift", "the two mixed elements' chemical potentials differ as the energies of formation of GaAs and GaP do, or as nearly as the contact allows", "Ga₂AsP is an ordered crystal, which stands for the alloy with equal parts"], "electron_barrier_eV": 1.17, "hole_barrier_eV": 0.63, "hse06_band_gap_eV": 1.81, "interface_energy_J_per_m2": 0.64, "interface_energy_with_no_reservoir_J_per_m2": 0.65, "values_are": "means over the cells", "cells_without_a_result": 0, "barrier_standard_error_eV": 0.07, "barrier_standard_error_is": "from the 0.14 eV by which such a contact's cells usually scatter", "chemical_potentials_against_the_elements_eV": {"Ga": -0.44, "As": -0.44, "P": -0.59, "Bi": 0.0}, "cells": [{"contact_face": "(0001)", "contact_strains_percent": [0.2, -1.8], "area_angstrom2": 87.4, "formula": "As28Bi36Ga52P24", "electron_barrier_eV": 1.1, "hole_barrier_eV": 0.71, "interface_energy_J_per_m2": 0.56, "k_mesh": [4, 2, 1], "largest_force_eV_per_angstrom": 0.043, "relaxation_settled": true, "thickest_mixed_layer_angstrom": 0.0, "contact_atoms": 36, "contact_atoms_over_3.6_angstrom_from_the_semiconductors": 20, "structure_from_the_learned_potential": {"lattice_angstrom": [[-7.861, 0.0, 0.0], [-3.93, -11.122, 0.0], [-3.748, -3.592, 41.636]], "species": ["Bi", "Bi", "Bi", "Bi", "Bi", "Bi", "Bi", "Bi", "Ga", "Ga", "Ga", "Ga", "As", "As", "As", "As", "P", "P", "P", "P", "Ga", "Ga", "Ga", "Ga", "Ga", "Ga", "Ga", "Ga", "As", "As", "As", "As", "Ga", "P", "Ga", "P", "Ga", "P", "Ga", "P", "As", "Ga", "As", "Ga", "As", "Ga", "As", "Ga", "Ga", "P", "Ga", "P", "Ga", "P", "Ga", "P", "As", "Ga", "As", "Ga", "As", "Ga", "As", "Ga", "Ga", "P", "Ga", "P", "Ga", "P", "Ga", "P", "As", "Ga", "As", "Ga", "As", "Ga", "As", "Ga", "Ga", "P", "Ga", "P", "Ga", "P", "Ga", "P", "As", "As", "As", "As", "Ga", "Ga", "Ga", "Ga", "Ga", "Ga", "Ga", "Ga", "P", "P", "P", "P", "As", "As", "As", "As", "Ga", "Ga", "Ga", "Ga", "Bi", "Bi", "Bi", "Bi", "Bi", "Bi", "Bi", "Bi", "Bi", "Bi", "Bi", "Bi", "Bi", "Bi", "Bi", "Bi", "Bi", "Bi", "Bi", "Bi", "Bi", "Bi", "Bi", "Bi", "Bi", "Bi", "Bi", "Bi"], "cartesian_positions_angstrom": [[-5.867, -3.803, -14.353], [-9.819, -9.372, -14.351], [-1.984, -3.803, -14.355], [-5.884, -9.369, -14.347], [-7.853, -0.51, -14.39], [-3.919, -0.511, -14.371], [-3.926, -6.087, -14.385], [-7.856, -6.044, -14.377], [-5.876, -2.865, -11.756], [-9.817, -8.426, -11.758], [-1.961, -2.866, -11.758], [-5.88, -8.424, -11.755], [-7.849, -1.413, -11.777], [-7.849, -6.962, -11.778], [-3.918, -1.395, -11.757], [-3.917, -6.967, -11.761], [-5.886, -4.179, -9.801], [-9.819, -9.74, -9.803], [-5.889, -9.739, -9.801], [-1.961, -4.179, -9.802], [-7.854, 0.062, -9.835], [-7.854, -5.492, -9.833], [-3.923, 0.067, -9.816], [-3.924, -5.503, -9.819], [-5.891, -2.823, -7.848], [-9.821, -8.385, -7.848], [-5.888, -8.384, -7.848], [-1.957, -2.824, -7.848], [-7.855, -6.953, -7.878], [-7.855, -1.39, -7.874], [-3.924, -1.394, -7.866], [-3.924, -6.954, -7.863], [-7.858, -5.52, -5.9], [-9.823, -9.735, -5.894], [-3.928, -5.516, -5.894], [-5.894, -9.735, -5.894], [-7.858, -11.078, -5.896], [-5.894, -4.174, -5.894], [-3.928, -11.079, -5.899], [-1.962, -4.174, -5.895], [-7.861, -6.951, -3.931], [-9.826, -8.391, -3.931], [-3.93, -6.951, -3.931], [-5.896, -8.391, -3.931], [-3.93, -1.39, -3.931], [-5.896, -2.83, -3.931], [-7.861, -1.39, -3.931], [-1.965, -2.83, -3.931], [-7.861, -5.512, -1.965], [-9.826, -9.732, -1.965], [-3.93, -5.512, -1.965], [-5.896, -9.732, -1.965], [-7.861, -11.073, -1.965], [-5.896, -4.171, -1.965], [-3.93, -11.073, -1.965], [-1.965, -4.171, -1.965], [-7.861, -6.951, 0.0], [-9.826, -8.391, 0.0], [-3.93, -6.951, 0.0], [-5.896, -8.391, 0.0], [-3.93, -1.39, 0.0], [-5.896, -2.83, 0.0], [-7.861, -1.39, 0.0], [-1.965, -2.83, 0.0], [-7.861, -5.512, 1.965], [-9.826, -9.732, 1.965], [-3.93, -5.512, 1.965], [-5.896, -9.732, 1.965], [-7.861, -11.073, 1.965], [-5.896, -4.171, 1.965], [-3.93, -11.073, 1.965], [-1.965, -4.171, 1.965], [-7.861, -6.951, 3.931], [-9.826, -8.391, 3.931], [-3.93, -6.951, 3.931], [-5.896, -8.391, 3.931], [-3.93, -1.39, 3.931], [-5.896, -2.83, 3.931], [-7.861, -1.39, 3.931], [-1.965, -2.83, 3.931], [-7.864, -5.522, 5.9], [-9.829, -9.739, 5.892], [-3.934, -5.522, 5.898], [-5.9, -9.739, 5.892], [-7.864, -11.085, 5.902], [-5.899, -4.178, 5.891], [-3.934, -11.08, 5.896], [-1.97, -4.178, 5.891], [-7.865, -1.399, 7.864], [-3.935, -6.961, 7.871], [-7.866, -6.958, 7.875], [-3.935, -1.398, 7.879], [-1.969, -2.829, 7.846], [-5.902, -8.39, 7.846], [-5.901, -2.83, 7.846], [-9.829, -8.39, 7.847], [-7.869, 0.053, 9.818], [-3.939, -5.499, 9.821], [-7.869, -5.509, 9.836], [-3.939, 0.059, 9.836], [-1.973, -4.186, 9.8], [-5.902, -9.748, 9.798], [-5.905, -4.185, 9.8], [-9.836, -9.747, 9.8], [-7.868, -1.412, 11.758], [-3.938, -6.966, 11.762], [-3.938, -1.415, 11.781], [-7.867, -6.987, 11.777], [-5.909, -2.873, 11.754], [-5.895, -8.438, 11.755], [-1.967, -2.874, 11.754], [-9.839, -8.437, 11.758], [-3.937, -0.504, 14.382], [-7.862, -0.545, 14.384], [-3.939, -6.072, 14.371], [-7.865, -6.085, 14.392], [-5.877, -9.389, 14.348], [-5.91, -3.816, 14.348], [-1.963, -3.821, 14.347], [-9.851, -9.385, 14.354], [-7.7, -9.57, 17.926], [-3.765, -7.345, 17.919], [-7.707, -5.139, 17.945], [-3.78, -2.877, 17.863], [-7.694, -0.652, 17.962], [-1.197, -2.898, 19.516], [-5.076, -0.675, 19.552], [-5.106, -9.55, 19.555], [-9.037, -7.356, 19.554], [-5.078, -5.098, 19.521], [-2.472, -0.694, 22.135], [-10.384, -9.594, 22.114], [-6.413, -7.336, 22.1], [-2.509, -5.146, 22.086], [-6.449, -2.882, 22.1], [-7.766, -5.114, 23.706], [-3.843, -2.929, 23.704], [-7.749, -0.684, 23.788], [-7.752, -9.562, 23.69], [-3.828, -7.354, 23.742]]}, "structure_relaxed_in_r2scan": {"lattice_angstrom": [[-7.861, 0.0, 0.0], [-3.93, -11.122, 0.0], [-3.811, -3.617, 41.551]], "species": ["Bi", "Bi", "Bi", "Bi", "Bi", "Bi", "Bi", "Bi", "Ga", "Ga", "Ga", "Ga", "As", "As", "As", "As", "P", "P", "P", "P", "Ga", "Ga", "Ga", "Ga", "Ga", "Ga", "Ga", "Ga", "As", "As", "As", "As", "Ga", "P", "Ga", "P", "Ga", "P", "Ga", "P", "As", "Ga", "As", "Ga", "As", "Ga", "As", "Ga", "Ga", "P", "Ga", "P", "Ga", "P", "Ga", "P", "As", "Ga", "As", "Ga", "As", "Ga", "As", "Ga", "Ga", "P", "Ga", "P", "Ga", "P", "Ga", "P", "As", "Ga", "As", "Ga", "As", "Ga", "As", "Ga", "Ga", "P", "Ga", "P", "Ga", "P", "Ga", "P", "As", "As", "As", "As", "Ga", "Ga", "Ga", "Ga", "Ga", "Ga", "Ga", "Ga", "P", "P", "P", "P", "As", "As", "As", "As", "Ga", "Ga", "Ga", "Ga", "Bi", "Bi", "Bi", "Bi", "Bi", "Bi", "Bi", "Bi", "Bi", "Bi", "Bi", "Bi", "Bi", "Bi", "Bi", "Bi", "Bi", "Bi", "Bi", "Bi", "Bi", "Bi", "Bi", "Bi", "Bi", "Bi", "Bi", "Bi"], "cartesian_positions_angstrom": [[-5.83, -3.829, -14.374], [-9.85, -9.388, -14.364], [-2.027, -3.822, -14.361], [-5.868, -9.384, -14.364], [-7.859, -0.506, -14.377], [-3.926, -0.451, -14.333], [-3.921, -6.101, -14.338], [-7.864, -5.979, -14.377], [-5.882, -2.872, -11.782], [-9.822, -8.433, -11.775], [-1.969, -2.873, -11.774], [-5.89, -8.429, -11.776], [-7.857, -1.425, -11.776], [-7.858, -6.965, -11.797], [-3.926, -1.404, -11.749], [-3.926, -6.981, -11.73], [-5.892, -4.174, -9.808], [-9.82, -9.735, -9.804], [-5.894, -9.735, -9.806], [-1.96, -4.174, -9.802], [-7.857, 0.064, -9.844], [-7.857, -5.496, -9.847], [-3.927, 0.068, -9.818], [-3.926, -5.492, -9.814], [-5.895, -2.824, -7.853], [-9.824, -8.385, -7.851], [-5.892, -8.386, -7.852], [-1.96, -2.824, -7.85], [-7.857, -6.952, -7.882], [-7.858, -1.387, -7.878], [-3.928, -1.394, -7.866], [-3.928, -6.952, -7.862], [-7.859, -5.517, -5.904], [-9.824, -9.734, -5.893], [-3.929, -5.513, -5.896], [-5.894, -9.734, -5.893], [-7.859, -11.076, -5.899], [-5.895, -4.172, -5.894], [-3.929, -11.077, -5.902], [-1.962, -4.173, -5.892], [-7.861, -6.951, -3.931], [-9.826, -8.391, -3.931], [-3.93, -6.951, -3.931], [-5.896, -8.391, -3.931], [-3.93, -1.39, -3.931], [-5.896, -2.83, -3.931], [-7.861, -1.39, -3.931], [-1.965, -2.83, -3.931], [-7.861, -5.512, -1.965], [-9.826, -9.732, -1.965], [-3.93, -5.512, -1.965], [-5.896, -9.732, -1.965], [-7.861, -11.073, -1.965], [-5.896, -4.171, -1.965], [-3.93, -11.073, -1.965], [-1.965, -4.171, -1.965], [-7.861, -6.951, 0.0], [-9.826, -8.391, 0.0], [-3.93, -6.951, 0.0], [-5.896, -8.391, 0.0], [-3.93, -1.39, 0.0], [-5.896, -2.83, 0.0], [-7.861, -1.39, 0.0], [-1.965, -2.83, 0.0], [-7.861, -5.512, 1.965], [-9.826, -9.732, 1.965], [-3.93, -5.512, 1.965], [-5.896, -9.732, 1.965], [-7.861, -11.073, 1.965], [-5.896, -4.171, 1.965], [-3.93, -11.073, 1.965], [-1.965, -4.171, 1.965], [-7.861, -6.951, 3.931], [-9.826, -8.391, 3.931], [-3.93, -6.951, 3.931], [-5.896, -8.391, 3.931], [-3.93, -1.39, 3.931], [-5.896, -2.83, 3.931], [-7.861, -1.39, 3.931], [-1.965, -2.83, 3.931], [-7.862, -5.516, 5.903], [-9.825, -9.735, 5.894], [-3.931, -5.518, 5.902], [-5.897, -9.736, 5.892], [-7.861, -11.08, 5.906], [-5.896, -4.174, 5.894], [-3.93, -11.076, 5.898], [-1.966, -4.174, 5.894], [-7.861, -1.394, 7.865], [-3.932, -6.958, 7.873], [-7.862, -6.952, 7.876], [-3.932, -1.391, 7.886], [-1.966, -2.826, 7.854], [-5.899, -8.389, 7.852], [-5.896, -2.828, 7.856], [-9.825, -8.389, 7.856], [-7.862, 0.065, 9.818], [-3.93, -5.497, 9.829], [-7.862, -5.501, 9.842], [-3.931, 0.061, 9.854], [-1.968, -4.177, 9.807], [-5.896, -9.738, 9.805], [-5.895, -4.178, 9.811], [-9.827, -9.738, 9.812], [-7.864, -1.421, 11.737], [-3.931, -6.968, 11.768], [-3.928, -1.412, 11.805], [-7.861, -6.993, 11.771], [-5.9, -2.87, 11.78], [-5.888, -8.438, 11.776], [-1.963, -2.88, 11.783], [-9.834, -8.439, 11.79], [-3.914, -0.432, 14.388], [-7.869, -0.534, 14.343], [-3.94, -6.006, 14.351], [-7.844, -6.091, 14.377], [-5.838, -9.38, 14.366], [-5.933, -3.821, 14.371], [-1.92, -3.846, 14.37], [-9.874, -9.4, 14.382], [-7.73, -9.57, 17.848], [-3.803, -7.351, 17.853], [-7.738, -5.117, 17.871], [-3.806, -2.865, 17.784], [-7.72, -0.638, 17.914], [-1.224, -2.888, 19.472], [-5.092, -0.674, 19.507], [-5.138, -9.545, 19.521], [-9.056, -7.354, 19.495], [-5.097, -5.088, 19.457], [-2.459, -0.68, 22.134], [-10.38, -9.592, 22.114], [-6.397, -7.316, 22.059], [-2.495, -5.142, 22.085], [-6.445, -2.88, 22.112], [-7.748, -5.132, 23.719], [-3.82, -2.92, 23.72], [-7.732, -0.682, 23.816], [-7.732, -9.532, 23.676], [-3.818, -7.351, 23.751]]}}, {"contact_face": "(11-20)", "contact_strains_percent": [6.3, -5.0], "area_angstrom2": 65.6, "formula": "As22Bi26Ga39P18", "electron_barrier_eV": 1.16, "hole_barrier_eV": 0.65, "interface_energy_J_per_m2": 0.67, "k_mesh": [4, 4, 1], "largest_force_eV_per_angstrom": 0.1, "relaxation_settled": true, "thickest_mixed_layer_angstrom": 0.0, "contact_atoms": 26, "contact_atoms_over_3.6_angstrom_from_the_semiconductors": 16, "structure_from_the_learned_potential": {"lattice_angstrom": [[3.93, 5.561, 0.0], [-7.861, 5.561, 0.0], [0.17, 2.69, 41.87]], "species": ["Bi", "Bi", "Bi", "Bi", "Bi", "Bi", "Bi", "Bi", "Bi", "As", "Ga", "Ga", "Ga", "As", "As", "As", "P", "P", "P", "Ga", "Ga", "Ga", "Ga", "Ga", "Ga", "As", "As", "As", "Ga", "P", "Ga", "P", "Ga", "P", "As", "Ga", "As", "Ga", "As", "Ga", "Ga", "P", "Ga", "P", "Ga", "P", "As", "Ga", "As", "Ga", "As", "Ga", "Ga", "P", "Ga", "P", "Ga", "P", "As", "Ga", "As", "Ga", "As", "Ga", "Ga", "P", "Ga", "P", "Ga", "P", "As", "As", "As", "Ga", "Ga", "Ga", "Ga", "P", "Ga", "Ga", "P", "P", "Ga", "As", "Ga", "As", "As", "Ga", "Bi", "Bi", "Bi", "Bi", "Bi", "Bi", "Bi", "Bi", "Bi", "Bi", "Bi", "Bi", "Bi", "Bi", "Bi", "Bi", "Bi"], "cartesian_positions_angstrom": [[0.774, 5.508, -17.884], [-5.333, 5.183, -17.852], [-1.404, 2.412, -17.857], [-3.173, 8.281, -17.761], [-1.864, 7.324, -14.378], [0.02, 4.971, -14.428], [-2.048, 1.772, -14.275], [-3.814, 10.849, -14.334], [-4.059, 5.302, -14.337], [-5.904, 7.274, -14.044], [-5.892, 8.219, -11.776], [-1.936, 8.287, -11.778], [-1.963, 2.726, -11.71], [-3.934, 9.709, -11.806], [0.021, 4.141, -11.779], [-3.913, 4.206, -11.774], [-1.951, 6.956, -9.82], [-5.893, 6.938, -9.797], [1.969, 6.936, -9.788], [0.006, 5.616, -9.836], [-3.926, 11.169, -9.845], [-3.92, 5.637, -9.817], [-1.954, 8.301, -7.858], [-5.895, 8.297, -7.848], [-1.958, 2.732, -7.838], [-3.926, 9.725, -7.878], [0.002, 4.17, -7.871], [-3.918, 4.172, -7.868], [-3.927, 5.606, -5.896], [-1.962, 6.951, -5.899], [0.004, 0.039, -5.901], [-5.894, 6.947, -5.894], [-0.0, 5.604, -5.897], [1.968, 6.943, -5.889], [-3.93, 4.171, -3.931], [-1.965, 8.293, -3.931], [-3.93, 9.732, -3.931], [-5.896, 8.293, -3.931], [0.0, 4.171, -3.931], [-1.965, 2.732, -3.931], [-3.93, 5.61, -1.965], [-1.965, 6.951, -1.965], [0.0, 0.049, -1.965], [-5.896, 6.951, -1.965], [0.0, 5.61, -1.965], [1.965, 6.951, -1.965], [-3.93, 4.171, 0.0], [-1.965, 8.293, 0.0], [-3.93, 9.732, 0.0], [-5.896, 8.293, 0.0], [0.0, 4.171, 0.0], [-1.965, 2.732, 0.0], [-3.93, 5.61, 1.965], [-1.965, 6.951, 1.965], [0.0, 0.049, 1.965], [-5.896, 6.951, 1.965], [0.0, 5.61, 1.965], [1.965, 6.951, 1.965], [-3.93, 4.171, 3.931], [-1.965, 8.293, 3.931], [-3.93, 9.732, 3.931], [-5.896, 8.293, 3.931], [0.0, 4.171, 3.931], [-1.965, 2.732, 3.931], [-3.93, 5.593, 5.91], [-1.97, 6.945, 5.875], [-0.01, 0.039, 5.91], [-5.897, 6.938, 5.903], [-0.004, 5.606, 5.887], [1.957, 6.948, 5.894], [-0.003, 4.151, 7.836], [-3.94, 9.724, 7.89], [-3.938, 4.176, 7.9], [-1.97, 8.305, 7.814], [-5.906, 8.285, 7.866], [-1.97, 2.722, 7.865], [-0.009, 5.593, 9.774], [-1.964, 6.93, 9.729], [-3.964, 5.656, 9.857], [-3.922, 11.124, 9.894], [1.969, 6.914, 9.822], [-5.947, 6.974, 9.869], [-1.812, 8.152, 11.73], [-0.042, 4.245, 11.792], [-1.984, 2.778, 11.7], [-3.945, 4.224, 11.83], [-3.852, 9.584, 11.844], [-5.917, 8.268, 11.879], [-0.958, 6.175, 13.602], [-4.123, 10.632, 14.38], [-2.144, 1.817, 14.278], [-3.864, 5.059, 14.543], [-5.961, 7.263, 14.463], [-1.263, 9.262, 17.442], [0.896, 3.984, 17.393], [-3.009, 6.764, 17.48], [2.67, 6.462, 17.6], [-6.907, 5.357, 19.488], [-3.044, 2.624, 19.454], [-1.22, 5.096, 19.398], [-5.213, 7.916, 19.377], [-3.011, 6.771, 22.067], [0.944, 3.989, 22.06], [2.717, 6.49, 22.088], [-1.28, 9.316, 22.103]]}, "structure_relaxed_in_r2scan": {"lattice_angstrom": [[3.93, 5.561, 0.0], [-7.861, 5.561, 0.0], [0.167, 2.666, 41.967]], "species": ["Bi", "Bi", "Bi", "Bi", "Bi", "Bi", "Bi", "Bi", "Bi", "As", "Ga", "Ga", "Ga", "As", "As", "As", "P", "P", "P", "Ga", "Ga", "Ga", "Ga", "Ga", "Ga", "As", "As", "As", "Ga", "P", "Ga", "P", "Ga", "P", "As", "Ga", "As", "Ga", "As", "Ga", "Ga", "P", "Ga", "P", "Ga", "P", "As", "Ga", "As", "Ga", "As", "Ga", "Ga", "P", "Ga", "P", "Ga", "P", "As", "Ga", "As", "Ga", "As", "Ga", "Ga", "P", "Ga", "P", "Ga", "P", "As", "As", "As", "Ga", "Ga", "Ga", "Ga", "P", "Ga", "Ga", "P", "P", "Ga", "As", "Ga", "As", "As", "Ga", "Bi", "Bi", "Bi", "Bi", "Bi", "Bi", "Bi", "Bi", "Bi", "Bi", "Bi", "Bi", "Bi", "Bi", "Bi", "Bi", "Bi"], "cartesian_positions_angstrom": [[0.764, 5.514, -17.852], [-5.331, 5.23, -17.806], [-1.369, 2.454, -17.871], [-3.202, 8.275, -17.747], [-1.919, 7.298, -14.404], [-0.0, 4.97, -14.39], [-2.036, 1.795, -14.321], [-3.833, 10.857, -14.319], [-4.044, 5.23, -14.295], [-5.876, 7.225, -14.064], [-5.886, 8.212, -11.798], [-1.943, 8.285, -11.788], [-1.961, 2.708, -11.727], [-3.937, 9.716, -11.797], [0.022, 4.125, -11.748], [-3.916, 4.179, -11.73], [-1.954, 6.958, -9.815], [-5.893, 6.945, -9.797], [1.965, 6.944, -9.776], [0.01, 5.62, -9.83], [-3.929, 11.181, -9.841], [-3.921, 5.644, -9.805], [-1.955, 8.298, -7.859], [-5.898, 8.298, -7.852], [-1.961, 2.732, -7.835], [-3.926, 9.728, -7.881], [-0.0, 4.173, -7.868], [-3.92, 4.175, -7.864], [-3.929, 5.609, -5.896], [-1.962, 6.955, -5.895], [0.002, 0.04, -5.905], [-5.895, 6.952, -5.894], [-0.001, 5.606, -5.898], [1.968, 6.946, -5.883], [-3.93, 4.171, -3.931], [-1.965, 8.293, -3.931], [-3.93, 9.732, -3.931], [-5.896, 8.293, -3.931], [0.0, 4.171, -3.931], [-1.965, 2.732, -3.931], [-3.93, 5.61, -1.965], [-1.965, 6.951, -1.965], [0.0, 0.049, -1.965], [-5.896, 6.951, -1.965], [0.0, 5.61, -1.965], [1.965, 6.951, -1.965], [-3.93, 4.171, 0.0], [-1.965, 8.293, 0.0], [-3.93, 9.732, 0.0], [-5.896, 8.293, 0.0], [0.0, 4.171, 0.0], [-1.965, 2.732, 0.0], [-3.93, 5.61, 1.965], [-1.965, 6.951, 1.965], [0.0, 0.049, 1.965], [-5.896, 6.951, 1.965], [0.0, 5.61, 1.965], [1.965, 6.951, 1.965], [-3.93, 4.171, 3.931], [-1.965, 8.293, 3.931], [-3.93, 9.732, 3.931], [-5.896, 8.293, 3.931], [0.0, 4.171, 3.931], [-1.965, 2.732, 3.931], [-3.93, 5.599, 5.905], [-1.968, 6.95, 5.875], [-0.008, 0.045, 5.907], [-5.894, 6.945, 5.902], [-0.003, 5.613, 5.883], [1.96, 6.955, 5.89], [0.003, 4.161, 7.828], [-3.936, 9.736, 7.886], [-3.933, 4.178, 7.89], [-1.97, 8.311, 7.812], [-5.902, 8.29, 7.865], [-1.961, 2.726, 7.857], [-0.007, 5.61, 9.764], [-1.964, 6.941, 9.72], [-3.96, 5.665, 9.839], [-3.91, 11.149, 9.881], [1.978, 6.927, 9.802], [-5.939, 6.993, 9.86], [-1.831, 8.109, 11.761], [-0.048, 4.29, 11.791], [-1.953, 2.759, 11.717], [-3.946, 4.181, 11.773], [-3.846, 9.583, 11.804], [-5.926, 8.308, 11.874], [-0.962, 6.162, 13.658], [-4.019, 10.501, 14.388], [-2.031, 1.726, 14.284], [-3.874, 5.075, 14.4], [-5.963, 7.329, 14.465], [-1.29, 9.302, 17.425], [0.846, 3.965, 17.36], [-3.045, 6.754, 17.438], [2.693, 6.492, 17.55], [-6.93, 5.319, 19.515], [-3.07, 2.6, 19.451], [-1.252, 5.129, 19.403], [-5.22, 7.922, 19.381], [-3.044, 6.761, 22.138], [0.952, 3.955, 22.113], [2.708, 6.528, 22.142], [-1.271, 9.334, 22.176]]}}, {"contact_face": "(11-20)", "contact_strains_percent": [6.2, -5.0], "area_angstrom2": 65.6, "formula": "As21Bi24Ga39P18", "electron_barrier_eV": 1.3, "hole_barrier_eV": 0.5, "interface_energy_J_per_m2": 0.65, "k_mesh": [4, 4, 1], "largest_force_eV_per_angstrom": 0.07, "relaxation_settled": true, "thickest_mixed_layer_angstrom": 0.0, "contact_atoms": 24, "contact_atoms_over_3.6_angstrom_from_the_semiconductors": 16, "structure_from_the_learned_potential": {"lattice_angstrom": [[-3.93, 5.561, 0.0], [-7.861, -5.561, 0.0], [3.872, 1.357, 40.659]], "species": ["Bi", "Bi", "Bi", "Bi", "Bi", "Bi", "Bi", "Bi", "Ga", "As", "Ga", "Ga", "As", "As", "P", "P", "P", "Ga", "Ga", "Ga", "Ga", "Ga", "Ga", "As", "As", "As", "Ga", "P", "Ga", "P", "Ga", "P", "As", "Ga", "As", "Ga", "As", "Ga", "Ga", "P", "Ga", "P", "Ga", "P", "As", "Ga", "As", "Ga", "As", "Ga", "Ga", "P", "Ga", "P", "Ga", "P", "As", "Ga", "As", "Ga", "As", "Ga", "Ga", "P", "Ga", "P", "Ga", "P", "As", "As", "As", "Ga", "Ga", "Ga", "Ga", "Ga", "Ga", "P", "P", "P", "As", "As", "Ga", "Ga", "As", "Ga", "Bi", "Bi", "Bi", "Bi", "Bi", "Bi", "Bi", "Bi", "Bi", "Bi", "Bi", "Bi", "Bi", "Bi", "Bi", "Bi"], "cartesian_positions_angstrom": [[-8.031, -4.041, -17.229], [-9.732, -1.559, -17.009], [-5.817, 1.18, -16.968], [-4.102, -1.332, -16.973], [-5.753, -3.738, -14.332], [-3.934, 5.088, -14.277], [-2.801, 0.746, -13.762], [-6.99, 0.556, -13.727], [-5.88, -2.667, -11.836], [-3.824, -1.195, -11.903], [-2.009, 2.607, -11.805], [-6.07, 2.586, -11.789], [-7.916, -1.345, -11.846], [-4.002, 3.996, -11.767], [-9.808, 1.435, -9.904], [-5.919, 1.348, -9.778], [-1.919, 1.4, -9.767], [-3.915, 5.6, -9.882], [-3.892, 0.074, -9.83], [-7.892, 0.022, -9.819], [-5.897, -2.832, -7.891], [-5.891, 2.739, -7.857], [-1.95, 2.735, -7.816], [-3.912, 4.172, -7.889], [-3.929, -1.393, -7.883], [-7.862, -1.392, -7.846], [-7.856, 0.054, -5.892], [-1.966, 1.374, -5.878], [-3.936, 0.036, -5.905], [-9.825, 1.393, -5.909], [-7.854, -5.524, -5.908], [-5.891, 1.395, -5.891], [-7.861, -1.39, -3.931], [-1.965, 2.732, -3.931], [-3.93, -1.39, -3.931], [-5.896, -2.83, -3.931], [-3.93, 4.171, -3.931], [-5.896, 2.732, -3.931], [-7.861, 0.049, -1.965], [-1.965, 1.39, -1.965], [-3.93, 0.049, -1.965], [-9.826, 1.39, -1.965], [-7.861, -5.512, -1.965], [-5.896, 1.39, -1.965], [-7.861, -1.39, 0.0], [-1.965, 2.732, 0.0], [-3.93, -1.39, 0.0], [-5.896, -2.83, 0.0], [-3.93, 4.171, 0.0], [-5.896, 2.732, 0.0], [-7.861, 0.049, 1.965], [-1.965, 1.39, 1.965], [-3.93, 0.049, 1.965], [-9.826, 1.39, 1.965], [-7.861, -5.512, 1.965], [-5.896, 1.39, 1.965], [-7.861, -1.39, 3.931], [-1.965, 2.732, 3.931], [-3.93, -1.39, 3.931], [-5.896, -2.83, 3.931], [-3.93, 4.171, 3.931], [-5.896, 2.732, 3.931], [-7.873, 0.033, 5.907], [-1.97, 1.39, 5.907], [-3.93, 0.035, 5.91], [-9.828, 1.392, 5.889], [-7.862, -5.511, 5.895], [-5.903, 1.371, 5.876], [-3.944, 4.162, 7.848], [-7.872, -1.4, 7.884], [-3.923, -1.395, 7.89], [-5.892, 2.729, 7.816], [-5.903, -2.827, 7.856], [-1.978, 2.723, 7.891], [-3.978, 5.572, 9.822], [-7.84, 0.064, 9.831], [-3.933, 0.029, 9.885], [-9.867, 1.339, 9.775], [-5.867, 1.39, 9.764], [-1.964, 1.425, 9.904], [-4.027, -1.578, 11.769], [-4.01, 4.204, 11.848], [-6.096, -2.986, 11.786], [-5.965, 2.592, 11.803], [-7.78, -1.204, 11.905], [-1.973, 2.884, 11.836], [-10.944, 0.549, 13.723], [-6.76, 0.737, 13.768], [-3.959, -0.475, 14.274], [-1.845, 1.814, 14.335], [-8.086, -1.359, 16.982], [-9.792, 1.16, 16.982], [-5.899, 3.945, 17.026], [-4.166, 1.487, 17.243], [-1.903, 2.624, 19.059], [-5.999, -0.292, 19.048], [-4.126, -2.723, 18.949], [-0.167, 0.094, 18.962], [-9.941, 1.106, 21.628], [-5.824, 4.002, 21.603], [-4.082, 1.479, 21.713], [-8.052, -1.31, 21.725]]}, "structure_relaxed_in_r2scan": {"lattice_angstrom": [[-3.93, 5.561, 0.0], [-7.861, -5.561, 0.0], [3.85, 1.344, 40.708]], "species": ["Bi", "Bi", "Bi", "Bi", "Bi", "Bi", "Bi", "Bi", "Ga", "As", "Ga", "Ga", "As", "As", "P", "P", "P", "Ga", "Ga", "Ga", "Ga", "Ga", "Ga", "As", "As", "As", "Ga", "P", "Ga", "P", "Ga", "P", "As", "Ga", "As", "Ga", "As", "Ga", "Ga", "P", "Ga", "P", "Ga", "P", "As", "Ga", "As", "Ga", "As", "Ga", "Ga", "P", "Ga", "P", "Ga", "P", "As", "Ga", "As", "Ga", "As", "Ga", "Ga", "P", "Ga", "P", "Ga", "P", "As", "As", "As", "Ga", "Ga", "Ga", "Ga", "Ga", "Ga", "P", "P", "P", "As", "As", "Ga", "Ga", "As", "Ga", "Bi", "Bi", "Bi", "Bi", "Bi", "Bi", "Bi", "Bi", "Bi", "Bi", "Bi", "Bi", "Bi", "Bi", "Bi", "Bi"], "cartesian_positions_angstrom": [[-7.939, -4.046, -17.154], [-9.702, -1.471, -16.986], [-5.782, 1.238, -16.913], [-4.033, -1.346, -16.888], [-5.778, -3.799, -14.321], [-3.959, 5.042, -14.277], [-2.86, 0.667, -13.758], [-6.978, 0.527, -13.719], [-5.897, -2.684, -11.832], [-3.831, -1.217, -11.871], [-2.028, 2.585, -11.829], [-6.071, 2.55, -11.807], [-7.924, -1.353, -11.84], [-4.018, 3.983, -11.762], [-9.815, 1.433, -9.888], [-5.925, 1.351, -9.765], [-1.933, 1.406, -9.773], [-3.926, 5.61, -9.887], [-3.902, 0.076, -9.81], [-7.898, 0.025, -9.817], [-5.908, -2.838, -7.882], [-5.898, 2.739, -7.85], [-1.96, 2.738, -7.821], [-3.922, 4.178, -7.892], [-3.939, -1.395, -7.871], [-7.869, -1.39, -7.845], [-7.857, 0.056, -5.891], [-1.969, 1.379, -5.882], [-3.937, 0.04, -5.899], [-9.828, 1.394, -5.904], [-7.858, -5.522, -5.907], [-5.892, 1.398, -5.889], [-7.861, -1.39, -3.931], [-1.965, 2.732, -3.931], [-3.93, -1.39, -3.931], [-5.896, -2.83, -3.931], [-3.93, 4.171, -3.931], [-5.896, 2.732, -3.931], [-7.861, 0.049, -1.965], [-1.965, 1.39, -1.965], [-3.93, 0.049, -1.965], [-9.826, 1.39, -1.965], [-7.861, -5.512, -1.965], [-5.896, 1.39, -1.965], [-7.861, -1.39, 0.0], [-1.965, 2.732, 0.0], [-3.93, -1.39, 0.0], [-5.896, -2.83, 0.0], [-3.93, 4.171, 0.0], [-5.896, 2.732, 0.0], [-7.861, 0.049, 1.965], [-1.965, 1.39, 1.965], [-3.93, 0.049, 1.965], [-9.826, 1.39, 1.965], [-7.861, -5.512, 1.965], [-5.896, 1.39, 1.965], [-7.861, -1.39, 3.931], [-1.965, 2.732, 3.931], [-3.93, -1.39, 3.931], [-5.896, -2.83, 3.931], [-3.93, 4.171, 3.931], [-5.896, 2.732, 3.931], [-7.873, 0.039, 5.899], [-1.972, 1.393, 5.904], [-3.932, 0.039, 5.908], [-9.828, 1.397, 5.888], [-7.863, -5.506, 5.89], [-5.905, 1.378, 5.882], [-3.948, 4.169, 7.843], [-7.878, -1.397, 7.87], [-3.931, -1.385, 7.892], [-5.9, 2.735, 7.822], [-5.907, -2.824, 7.851], [-1.987, 2.722, 7.884], [-3.981, 5.582, 9.815], [-7.846, 0.073, 9.81], [-3.939, 0.046, 9.887], [-9.869, 1.348, 9.765], [-5.876, 1.403, 9.774], [-1.967, 1.43, 9.89], [-4.036, -1.585, 11.76], [-4.01, 4.202, 11.835], [-6.091, -3.016, 11.807], [-5.976, 2.582, 11.829], [-7.78, -1.22, 11.869], [-1.983, 2.87, 11.837], [-10.936, 0.518, 13.717], [-6.814, 0.662, 13.76], [-3.979, -0.519, 14.273], [-1.87, 1.758, 14.325], [-8.021, -1.362, 16.876], [-9.756, 1.231, 16.915], [-5.888, 4.016, 16.987], [-4.102, 1.458, 17.165], [-1.889, 2.665, 19.018], [-6.012, -0.251, 19.013], [-4.067, -2.723, 18.98], [-0.065, 0.119, 18.946], [-9.944, 1.138, 21.708], [-5.833, 4.039, 21.672], [-3.992, 1.48, 21.732], [-8.004, -1.318, 21.756]]}}, {"contact_face": "(01-12)", "contact_strains_percent": [4.7, -5.9], "area_angstrom2": 87.4, "formula": "As28Bi40Ga52P24", "electron_barrier_eV": 1.14, "hole_barrier_eV": 0.67, "interface_energy_J_per_m2": 0.67, "k_mesh": [4, 2, 1], "largest_force_eV_per_angstrom": 0.117, "relaxation_settled": true, "thickest_mixed_layer_angstrom": 0.0, "contact_atoms": 40, "contact_atoms_over_3.6_angstrom_from_the_semiconductors": 24, "structure_from_the_learned_potential": {"lattice_angstrom": [[3.93, 5.561, 0.0], [-11.791, 5.561, 0.0], [6.803, -1.425, 42.205]], "species": ["Bi", "Bi", "Bi", "Bi", "Bi", "Bi", "Bi", "Bi", "As", "As", "As", "As", "Ga", "Ga", "Ga", "Ga", "P", "P", "P", "P", "Ga", "Ga", "Ga", "Ga", "Ga", "Ga", "Ga", "Ga", "As", "As", "As", "As", "Ga", "P", "Ga", "P", "Ga", "P", "Ga", "P", "As", "Ga", "As", "Ga", "As", "Ga", "As", "Ga", "Ga", "P", "Ga", "P", "Ga", "P", "Ga", "P", "As", "Ga", "As", "Ga", "As", "Ga", "As", "Ga", "Ga", "P", "Ga", "P", "Ga", "P", "Ga", "P", "As", "Ga", "As", "Ga", "As", "Ga", "As", "Ga", "Ga", "P", "Ga", "P", "Ga", "P", "Ga", "P", "As", "As", "As", "As", "Ga", "Ga", "Ga", "Ga", "Ga", "Ga", "Ga", "Ga", "P", "P", "P", "P", "Ga", "Ga", "Ga", "Ga", "As", "As", "As", "As", "Bi", "Bi", "Bi", "Bi", "Bi", "Bi", "Bi", "Bi", "Bi", "Bi", "Bi", "Bi", "Bi", "Bi", "Bi", "Bi", "Bi", "Bi", "Bi", "Bi", "Bi", "Bi", "Bi", "Bi", "Bi", "Bi", "Bi", "Bi", "Bi", "Bi", "Bi", "Bi"], "cartesian_positions_angstrom": [[-5.727, 2.234, -14.498], [0.094, -0.443, -14.347], [-0.602, 3.994, -14.786], [-6.249, 7.098, -14.369], [-9.274, 7.994, -14.559], [-7.859, 4.479, -14.537], [-3.49, 5.255, -14.565], [-2.238, 1.489, -14.16], [-0.04, 4.222, -11.896], [-7.792, 9.766, -11.716], [-3.859, 4.269, -11.835], [-7.912, 4.064, -11.793], [1.957, 2.893, -11.685], [-1.961, 2.738, -11.658], [-5.94, 8.161, -11.748], [-5.818, 2.829, -11.715], [-9.81, 6.986, -9.833], [-5.911, 6.887, -9.784], [-1.971, 1.368, -9.762], [-1.929, 6.969, -9.824], [-3.894, 5.633, -9.838], [0.001, 5.6, -9.86], [-7.837, 11.234, -9.788], [-7.891, 5.595, -9.861], [-1.966, 2.728, -7.825], [-9.814, 8.315, -7.85], [-1.945, 8.309, -7.859], [-5.902, 8.273, -7.848], [-0.003, 4.162, -7.879], [-3.912, 4.184, -7.871], [-7.842, 9.739, -7.862], [-7.871, 4.148, -7.891], [-7.864, 5.592, -5.91], [-5.9, 6.938, -5.889], [-3.926, 5.608, -5.896], [-1.962, 6.955, -5.9], [0.008, 0.047, -5.891], [-9.818, 6.951, -5.9], [-0.001, 5.601, -5.903], [-1.963, 1.379, -5.88], [-7.861, 4.171, -3.931], [-5.896, 8.293, -3.931], [-3.93, 4.171, -3.931], [-1.965, 8.293, -3.931], [-7.861, 9.732, -3.931], [-9.826, 8.293, -3.931], [0.0, 4.171, -3.931], [-1.965, 2.732, -3.931], [-7.861, 5.61, -1.965], [-5.896, 6.951, -1.965], [-3.93, 5.61, -1.965], [-1.965, 6.951, -1.965], [0.0, 0.049, -1.965], [-9.826, 6.951, -1.965], [0.0, 5.61, -1.965], [-1.965, 1.39, -1.965], [-7.861, 4.171, 0.0], [-5.896, 8.293, 0.0], [-3.93, 4.171, 0.0], [-1.965, 8.293, 0.0], [-7.861, 9.732, 0.0], [-9.826, 8.293, 0.0], [0.0, 4.171, 0.0], [-1.965, 2.732, 0.0], [-7.861, 5.61, 1.965], [-5.896, 6.951, 1.965], [-3.93, 5.61, 1.965], [-1.965, 6.951, 1.965], [0.0, 0.049, 1.965], [-9.826, 6.951, 1.965], [0.0, 5.61, 1.965], [-1.965, 1.39, 1.965], [-7.861, 4.171, 3.931], [-5.896, 8.293, 3.931], [-3.93, 4.171, 3.931], [-1.965, 8.293, 3.931], [-7.861, 9.732, 3.931], [-9.826, 8.293, 3.931], [0.0, 4.171, 3.931], [-1.965, 2.732, 3.931], [-7.864, 5.604, 5.9], [-5.9, 6.95, 5.895], [-3.937, 5.599, 5.905], [-1.97, 6.939, 5.879], [-0.009, 0.03, 5.91], [-9.836, 6.936, 5.886], [0.002, 5.606, 5.894], [-1.964, 1.389, 5.899], [-3.943, 4.16, 7.879], [-7.854, 4.175, 7.872], [0.008, 4.178, 7.868], [-7.884, 9.707, 7.888], [-1.975, 8.283, 7.83], [-5.889, 8.302, 7.856], [-1.962, 2.752, 7.851], [-9.844, 8.27, 7.846], [-3.944, 5.586, 9.868], [0.01, 5.67, 9.8], [-7.842, 5.619, 9.844], [-7.912, 11.157, 9.856], [-1.987, 6.926, 9.77], [-1.964, 1.428, 9.836], [-5.876, 6.953, 9.812], [-9.857, 6.878, 9.778], [-5.9, 2.731, 11.674], [-1.986, 2.906, 11.688], [-5.838, 8.366, 11.702], [1.894, 2.602, 11.732], [-3.986, 4.226, 11.909], [0.055, 4.212, 11.734], [-7.929, 9.612, 11.771], [-7.812, 4.252, 11.84], [1.578, 1.531, 14.356], [0.081, 5.111, 14.398], [-4.576, 3.971, 14.828], [-5.763, 7.757, 14.45], [-7.879, 10.028, 14.508], [-2.264, 7.027, 14.178], [-7.458, 5.23, 14.582], [-1.445, 2.424, 14.545], [0.618, 5.315, 17.836], [-4.255, 4.001, 17.981], [-5.29, 8.07, 17.851], [-10.164, 6.762, 17.904], [-2.678, 6.56, 17.925], [-7.683, 5.075, 17.874], [3.182, 3.763, 17.914], [-1.765, 2.315, 17.798], [-1.348, 2.557, 21.096], [-2.357, 6.711, 21.08], [-7.284, 5.316, 21.188], [3.549, 3.94, 21.054], [-4.703, 3.727, 21.238], [-5.68, 7.884, 21.017], [1.218, 0.953, 21.086], [0.234, 5.14, 21.084], [0.63, 5.37, 24.284], [-4.309, 3.892, 24.372], [-5.244, 8.177, 24.24], [1.595, 1.134, 24.348], [-2.765, 6.467, 24.409], [-7.603, 5.176, 24.346], [3.119, 3.701, 24.345], [-1.726, 2.354, 24.235]]}, "structure_relaxed_in_r2scan": {"lattice_angstrom": [[3.93, 5.561, 0.0], [-11.791, 5.561, 0.0], [6.852, -1.366, 42.392]], "species": ["Bi", "Bi", "Bi", "Bi", "Bi", "Bi", "Bi", "Bi", "As", "As", "As", "As", "Ga", "Ga", "Ga", "Ga", "P", "P", "P", "P", "Ga", "Ga", "Ga", "Ga", "Ga", "Ga", "Ga", "Ga", "As", "As", "As", "As", "Ga", "P", "Ga", "P", "Ga", "P", "Ga", "P", "As", "Ga", "As", "Ga", "As", "Ga", "As", "Ga", "Ga", "P", "Ga", "P", "Ga", "P", "Ga", "P", "As", "Ga", "As", "Ga", "As", "Ga", "As", "Ga", "Ga", "P", "Ga", "P", "Ga", "P", "Ga", "P", "As", "Ga", "As", "Ga", "As", "Ga", "As", "Ga", "Ga", "P", "Ga", "P", "Ga", "P", "Ga", "P", "As", "As", "As", "As", "Ga", "Ga", "Ga", "Ga", "Ga", "Ga", "Ga", "Ga", "P", "P", "P", "P", "Ga", "Ga", "Ga", "Ga", "As", "As", "As", "As", "Bi", "Bi", "Bi", "Bi", "Bi", "Bi", "Bi", "Bi", "Bi", "Bi", "Bi", "Bi", "Bi", "Bi", "Bi", "Bi", "Bi", "Bi", "Bi", "Bi", "Bi", "Bi", "Bi", "Bi", "Bi", "Bi", "Bi", "Bi", "Bi", "Bi", "Bi", "Bi"], "cartesian_positions_angstrom": [[-5.789, 2.211, -14.504], [0.163, -0.389, -14.288], [-0.611, 4.13, -14.762], [-6.313, 7.158, -14.36], [-9.277, 8.017, -14.521], [-7.909, 4.444, -14.469], [-3.535, 5.125, -14.532], [-2.174, 1.526, -14.249], [-0.055, 4.186, -11.851], [-7.787, 9.79, -11.681], [-3.855, 4.246, -11.794], [-7.92, 4.027, -11.748], [1.972, 2.888, -11.726], [-1.967, 2.686, -11.68], [-5.968, 8.142, -11.749], [-5.814, 2.805, -11.744], [-9.801, 7.01, -9.828], [-5.918, 6.889, -9.766], [-1.975, 1.359, -9.747], [-1.917, 6.969, -9.82], [-3.892, 5.661, -9.834], [0.006, 5.588, -9.847], [-7.823, 11.253, -9.771], [-7.9, 5.605, -9.862], [-1.974, 2.73, -7.826], [-9.809, 8.321, -7.85], [-1.943, 8.312, -7.868], [-5.904, 8.274, -7.844], [-0.004, 4.16, -7.871], [-3.911, 4.194, -7.878], [-7.837, 9.75, -7.854], [-7.871, 4.151, -7.896], [-7.864, 5.592, -5.915], [-5.898, 6.94, -5.885], [-3.925, 5.612, -5.899], [-1.959, 6.962, -5.902], [0.009, 0.053, -5.888], [-9.816, 6.957, -5.898], [-0.002, 5.604, -5.903], [-1.965, 1.383, -5.877], [-7.861, 4.171, -3.931], [-5.896, 8.293, -3.931], [-3.93, 4.171, -3.931], [-1.965, 8.293, -3.931], [-7.861, 9.732, -3.931], [-9.826, 8.293, -3.931], [0.0, 4.171, -3.931], [-1.965, 2.732, -3.931], [-7.861, 5.61, -1.965], [-5.896, 6.951, -1.965], [-3.93, 5.61, -1.965], [-1.965, 6.951, -1.965], [0.0, 0.049, -1.965], [-9.826, 6.951, -1.965], [0.0, 5.61, -1.965], [-1.965, 1.39, -1.965], [-7.861, 4.171, 0.0], [-5.896, 8.293, 0.0], [-3.93, 4.171, 0.0], [-1.965, 8.293, 0.0], [-7.861, 9.732, 0.0], [-9.826, 8.293, 0.0], [0.0, 4.171, 0.0], [-1.965, 2.732, 0.0], [-7.861, 5.61, 1.965], [-5.896, 6.951, 1.965], [-3.93, 5.61, 1.965], [-1.965, 6.951, 1.965], [0.0, 0.049, 1.965], [-9.826, 6.951, 1.965], [0.0, 5.61, 1.965], [-1.965, 1.39, 1.965], [-7.861, 4.171, 3.931], [-5.896, 8.293, 3.931], [-3.93, 4.171, 3.931], [-1.965, 8.293, 3.931], [-7.861, 9.732, 3.931], [-9.826, 8.293, 3.931], [0.0, 4.171, 3.931], [-1.965, 2.732, 3.931], [-7.86, 5.609, 5.897], [-5.895, 6.958, 5.894], [-3.937, 5.602, 5.902], [-1.97, 6.942, 5.877], [-0.01, 0.031, 5.909], [-9.834, 6.937, 5.879], [0.004, 5.612, 5.887], [-1.962, 1.394, 5.893], [-3.943, 4.156, 7.868], [-7.852, 4.184, 7.869], [0.014, 4.183, 7.85], [-7.882, 9.709, 7.883], [-1.981, 8.286, 7.826], [-5.886, 8.308, 7.853], [-1.958, 2.758, 7.843], [-9.843, 8.27, 7.836], [-3.941, 5.588, 9.837], [0.024, 5.679, 9.769], [-7.835, 5.65, 9.821], [-7.915, 11.165, 9.842], [-1.987, 6.912, 9.749], [-1.955, 1.442, 9.817], [-5.865, 6.96, 9.795], [-9.86, 6.88, 9.754], [-5.908, 2.674, 11.685], [-1.974, 2.898, 11.692], [-5.844, 8.348, 11.714], [1.882, 2.602, 11.712], [-4.004, 4.183, 11.839], [0.059, 4.233, 11.694], [-7.93, 9.591, 11.718], [-7.807, 4.222, 11.772], [1.535, 1.572, 14.34], [0.176, 5.186, 14.337], [-4.554, 4.153, 14.737], [-5.807, 7.733, 14.439], [-7.933, 9.977, 14.456], [-2.178, 7.094, 14.279], [-7.503, 5.111, 14.488], [-1.427, 2.462, 14.488], [0.575, 5.252, 17.822], [-4.269, 3.979, 17.998], [-5.325, 8.049, 17.924], [-10.133, 6.765, 17.912], [-2.667, 6.589, 18.006], [-7.676, 5.088, 17.918], [3.211, 3.806, 17.93], [-1.812, 2.29, 17.772], [-1.386, 2.543, 21.131], [-2.373, 6.681, 21.174], [-7.294, 5.304, 21.203], [3.537, 3.935, 21.104], [-4.689, 3.765, 21.29], [-5.668, 7.926, 21.072], [1.225, 1.004, 21.125], [0.253, 5.17, 21.13], [0.622, 5.326, 24.308], [-4.356, 3.85, 24.45], [-5.252, 8.168, 24.356], [1.601, 1.116, 24.357], [-2.791, 6.462, 24.488], [-7.586, 5.207, 24.392], [3.145, 3.725, 24.389], [-1.733, 2.368, 24.256]]}}], "notes_on_the_results": {"notes": ["the search could add or remove atoms at the chemical potentials given, as if from a reservoir, and the interface energy includes what that gained; had the two crystals been their only source, with pure elements left over or the alloy's proportions shifted, the same cells would give 0.65 J/m², or less if those elements reacted in turn"]}, "run_times": ["structure search with the learned potential PET-MAD, 4 runs (102 to 144 atoms): 447 to 619 s each on 16 vCPUs (AMD EPYC).", "r²SCAN relaxation in our DFT code, 4 runs (102 to 144 atoms): 95 to 222 s each on 16 vCPUs (AMD EPYC).", "r²SCAN single point in our DFT code (140 atoms): 1,599 s on 16 vCPUs (AMD EPYC).", "r²SCAN single point in our DFT code, 3 runs (102 to 144 atoms): 137 to 156 s each on 16 vCPUs (AMD EPYC)."]}